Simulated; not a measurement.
{"formula": "BaNiO2", "space_group": "Cmcm", "property": "barrier to an ion's migration", "of": {"ion": "Ba", "charge": 2, "mechanism": "vacancy", "path": "the easiest that leads in all three directions"}, "method": {"name": "r²SCAN+U (U = 2.4 eV on Ni) in a supercell, on paths from nudged elastic bands in the learned potential PET-MAD", "program": "The DFT code, with UPET 0.3.1 and ASE 3.30 for the paths", "known_error": "For doubly charged ions in crystals without moments we have compared only four barriers with measurements, which plain r²SCAN missed by 0.1 to 0.3 eV, three of them too low."}, "notes": ["The barrier is the least energy, above the lowest form of one isolated vacancy, at which the hops that were found join into one network in three directions. The energy to make the vacancy, its binding to other defects, and zero-point motion are left out.", "The supercell has 48 atoms and repeats every 9.2 Å, with the crystal's lattice held. The vacancy is made by removing Ba²⁺, against a uniform background charge, so no polaron goes with it.", "The potential's own figures and the size corrections come from structures that the learned potential PET-MAD relaxed and DFT didn't. The potential was trained on r²SCAN, and has no notion of charge.", "Each energy has its own size correction, for the strain between the defect and its periodic copies, which the potential finds in a cell of 288 atoms. By a sum over point charges, the charge's interaction with its copies makes the barrier too high by about 1.0 eV divided by the static permittivity, which wasn't calculated.", "The search follows a limited number of forms and hops, and can miss a lower path.", "Fixed settings of the search for hops, unless a run says otherwise: BFGS relaxes the defect's forms to 0.015 eV/Å or for 150 steps, whichever comes first. Each hop is first relaxed halfway along, in up to 5 of the roomiest ways past the atoms in between. Only hops that may bear on a barrier, and a few more, get a band, by one of those ways. Another way gets one only if its middle lies below that band's top, so a lower way can be missed. A band starts with 5 to 9 images between its ends, and has springs of 1 eV/Å² and the improved tangent. FIRE moves it to 0.3 eV/Å or for 25 steps, and then, with its top image climbing and looser limits for the others, to 0.04 eV/Å or for 80 steps. A band that passes a resting place is split there. A top image that hasn't settled is then moved on its own, by BFGS. A hop is given up if its ends relax to other places, if over 0.12 eV/Å is left on its top image, or if an atom jumps over 2.2 Å between images. In a larger cell BFGS relaxes each form and saddle to 0.01 eV/Å or for 110 steps, with a saddle kept from moving along its band. Any band still running 120 minutes into the search is stopped, and so is any relaxation at 180 minutes.", "Fixed settings of DFT's correction of a hop: it takes up to 10 quasi-Newton steps, which start from the potential's force constants and move no atom over 0.2 Å. They end once the next is predicted to change the energy by under 0.02 eV, or 0.06 after the last that is allowed, and that change is added. A saddle whose first forces reach 0.15 eV/Å (rms) is also tested by a step off it, if any step is left.", "The remaining notes are on the crystal's structure and ground state.", "In a compound of low-spin Fe, Co or Ni without moments, the gap in r²SCAN+U can be too wide as well as too narrow."], "values": {"barrier_in_all_three_directions_eV": 1.98, "hops_calculated_in_DFT": [{"between": "two Ba sites", "length_Å": 4.12, "saddle_above_the_lowest_form_eV": 1.64}, {"between": "two Ba sites", "length_Å": 3.71, "direction": "in the bc plane", "saddle_above_the_lowest_form_eV": 1.98}], "neighbours_of_the_moving_ion": {"at_the_limiting_saddle": "4 O at 2.39 Å and 2 Ni at 3.04 Å", "nearest_other_atom_there": "Ba at 3.82 Å", "nearest_O_there_had_they_not_moved": "2.13 Å", "nearest_O_when_it_is_on_its_lattice_site": "8 at 2.70 to 2.95 Å"}, "size_correction_in_the_barrier_eV": -0.16, "by_the_learned_potential_alone": {"barrier_in_all_three_directions_eV": 1.98, "energies_along_the_limiting_hop_without_size_correction_eV": [0.0, 0.39, 1.45, 2.14, 1.47, 0.41, 0.0], "limiting_hop_bows_by_Å": 0.0}}, "structure": {"cell": {"a": 5.73, "b": 9.23, "c": 4.749}, "sites": [["Ba", "4c", 0, 0.3456, 0.25], ["Ni", "4a", 0, 0, 0], ["O", "8g", 0.2196, 0.0804, 0.25]], "relaxed_in": "r²SCAN+U (U = 2.4 eV on Ni)", "starting_structure": "a calculated one from the Materials Project"}, "ground_state": {"method": "r²SCAN+U", "program": "dft", "energy_above_hull_meV_per_atom": 22, "magnetic_order": "none"}, "notes_on_the_results": {"notes": ["On the potential's vacancy and saddle, r²SCAN+U found forces of 0.19 eV/Å (rms). Relaxing them in r²SCAN+U moved atoms by up to 0.05 Å. That took 1 step for the vacancy and 1 step for the saddle.", "Of 5 candidate hops, the potential has a finished band for 2. Those with no finished band include one of 4.75 Å along c, whose roughly relaxed middle lies at 3.15 eV.", "The easiest path, which crosses the crystal in the ac plane, takes 1.64 eV, by a calculation that rests partly on structures which only the potential relaxed.", "In the supercell the potential has 1.71 eV for the saddle that limits its own easiest path, and on the same structures, with no atom moved, a second potential, PET-OMat, has 1.78 eV."]}, "run_times": {"this_property": ["The learned potential PET-MAD, relaxations and nudged elastic bands for a vacancy's hops, then single points of the smaller cell in PET-OMat (47 atoms, at least 2 paths, minima and saddles relaxed again with 287 atoms): 1.9 min on 16 vCPUs (AMD EPYC).", "The learned potential PET-MAD, finite-difference Hessian to precondition DFT's steps, 3 runs (47 atoms): 27 to 49 s each on 4 vCPUs, summing to 1.9 min.", "r²SCAN+U single point, 8 runs (47 atoms, 1 k-point, charged cell): 15 to 23 s each on 4 vCPUs (AMD EPYC), summing to 2.4 min.", "Together these used 48 vCPU-minutes."]}}